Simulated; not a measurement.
{"film": "amorphous In–Ga–Zn oxide (In:Ga:Zn = 5:1:3)", "defect": "none", "method": "Plane-wave PAW DFT in VASP 6.6.1, with the potentials In_d, Ga_d_GW, Zn, O and H, at 450 eV, in a periodic amorphous cell of about 72 metal atoms, made self-consistent at the one k-point (¼, ¼, ¼). Each run begins with a rough one in PBEsol, which in a charged cell gives a BRMIX warning, as it starts from neutral atoms. Every run is a single point at a structure that r²SCAN relaxed in our DFT code, in a cell that a learned potential had quenched. r²SCAN and LAK are meta-GGAs, and HSE06 is a screened hybrid. A quadrupole coupling, as NMR sees it, is C_Q = eQV_zz/h, where V_zz is the largest principal value in size of the electric field gradient at the nucleus, with the atoms at rest and no spin. η is that tensor's asymmetry, from 0 to 1, and near 1 the sign of C_Q means little. Q is 2.85783 for ²H, −25.58 for ¹⁷O, 772 for ¹¹⁵In, 107 for ⁷¹Ga and 122 for ⁶⁷Zn, in mb (Pyykkö, Mol. Phys. 116, 1328, 2018), the last good to 8%. The cores are frozen, so their polarisation is left out. Semicore r²SCAN frees the s and p shells under the metals' d shells, with their _sv_GW potentials at 520 eV. In, Ga and Zn count as bonded to O within 2.65, 2.35 and 2.5 Å, and to H within 2.45, 2.2 and 2.25, and H to O within 1.3.", "film's_making": "The film is modelled by 6 cubic, periodic and stoichiometric cells of 168 atoms, with no surface and no hydrogen of their own. A learned potential cooled each from a melt, at 10 K/ps from 1,900 to 700 K, at no pressure. 2 more of this film's cells were dropped for beginning to crystallise. r²SCAN relaxed the cells to zero pressure, though a cube keeps a shear stress of about 1 GPa, and aged them: it put a vacancy (neutral, and +2) or a proton at each O, or a hydride beside each metal atom, relaxed, undid that and relaxed again, and kept any form that was over 0.04 eV lower with no O–O or metal–metal bond. A wider search can still find lower ones. A sputtered or ALD film isn't made so, and its structure may differ.", "known_errors": "Against PySCF's r²SCAN with all electrons in 11 small molecules, the gradients at In, Ga and Zn were on average 10 to 12% too small with the usual potentials, and 2 to 4% with semicore ones, which free the next s and p shells. With either they were about 4% too small at O, and 3% too large at H. In four cells of amorphous InGaZnO₄, semicore potentials raised In's by 10%, Ga's by 9% and Zn's by 4%. No value here is corrected for that. In five defects' cells with the usual potentials, a cutoff of 600 eV or four k-points moved an element's in r²SCAN by under 1% on average. No larger cell was tried, and no second code has repeated a film.", "lab_check": "Against seven measured couplings of Zn, Ga and O in crystalline oxides and hydroxides, r²SCAN's median miss was 20%, which misses our bar of 15%, LAK's 20% and HSE06's 18%. r²SCAN's were 20 to 26% too small at three Ga, 43% at the one Zn, and up to 17% too large at three O. With semicore potentials, which we tried afterwards, its median miss was 18%. We found none at In or H, or in a film.", "series": "Quadrupole couplings: perfect cells of amorphous In–Ga–Zn oxide (In:Ga:Zn = 5:1:3)", "cell": {"name": "cell 1", "atoms": "In40 Ga8 Zn24 O96", "side_Å": 12.89, "film's_density_g/cm³": 6.31}, "¹¹⁵In": {"columns": "the atom (and its neighbours), its shortest and longest bonds in Å, C_Q in MHz in r²SCAN, LAK, HSE06 and semicore r²SCAN, and η in r²SCAN", "rows": ["0 (6 O) 2.11 2.40 46 -45 51 -59 0.98", "1 (5 O) 2.12 2.19 -186 -184 -197 -208 0.83", "2 (5 O) 2.07 2.17 220 218 229 254 0.45", "3 (6 O) 2.09 2.26 114 112 118 137 0.80", "4 (6 O) 2.16 2.37 -149 -148 -157 -165 0.69", "5 (6 O) 2.15 2.23 -79 -79 -85 -88 0.46", "6 (6 O) 2.12 2.35 -149 -147 -159 -166 0.37", "7 (6 O) 2.11 2.35 -189 -188 -201 -200 0.90", "8 (6 O) 2.08 2.47 226 224 237 235 0.83", "9 (5 O) 2.09 2.27 221 217 234 256 0.90", "10 (6 O) 2.07 2.32 -222 -220 -234 240 0.97", "11 (5 O) 2.10 2.15 -149 -148 -157 -162 0.80", "12 (5 O) 2.11 2.17 139 136 144 149 0.83", "13 (5 O) 2.09 2.18 289 284 303 327 0.36", "14 (5 O) 2.11 2.22 180 179 189 193 0.18", "15 (6 O) 2.07 2.31 217 214 227 237 0.32", "16 (6 O) 2.12 2.34 -109 -107 -113 -100 0.19", "17 (6 O) 2.02 2.28 -159 -160 -167 160 0.92", "18 (6 O) 2.11 2.35 132 132 136 143 0.51", "19 (6 O) 2.13 2.38 189 186 197 204 0.32", "20 (5 O) 2.05 2.32 310 309 326 337 0.30", "21 (6 O) 2.13 2.34 -164 -163 -173 -188 0.89", "22 (6 O) 2.10 2.52 259 258 271 287 0.58", "23 (5 O) 2.05 2.27 -330 -329 -350 -351 0.52", "24 (5 O) 2.09 2.21 252 248 263 288 0.75", "25 (6 O) 2.14 2.22 114 112 120 116 0.77", "26 (6 O) 2.11 2.26 65 64 70 70 0.17", "27 (5 O) 2.06 2.30 -231 -228 -244 -255 0.59", "28 (5 O) 2.08 2.23 -157 -155 -166 -170 0.52", "29 (6 O) 2.16 2.40 157 156 167 177 0.54", "30 (6 O) 2.11 2.37 219 217 228 253 0.15", "31 (6 O) 2.15 2.26 -98 -97 -103 -123 0.52", "32 (6 O) 2.11 2.35 220 217 230 230 0.71", "33 (6 O) 2.16 2.28 -144 -143 -151 -165 0.23", "34 (5 O) 2.13 2.19 156 156 165 162 0.99", "35 (6 O) 2.11 2.40 102 100 106 116 0.83", "36 (6 O) 2.12 2.38 150 148 155 148 0.94", "37 (6 O) 2.12 2.21 -168 -166 -178 -192 0.49", "38 (6 O) 2.08 2.41 270 269 284 294 0.47", "39 (6 O) 2.13 2.37 188 187 196 196 0.85"], "mean_size_of_C_Q_MHz": {"all": {"r²SCAN": 178, "LAK": 176, "HSE06": 187, "semicore r²SCAN": 195}, "the 13 with 5 O": {"r²SCAN": 217, "LAK": 215, "HSE06": 228, "semicore r²SCAN": 240}, "the 27 with 6 O": {"r²SCAN": 159, "LAK": 158, "HSE06": 167, "semicore r²SCAN": 174}}}, "⁷¹Ga": {"columns": "the atom (and its neighbours), its shortest and longest bonds in Å, C_Q in MHz in r²SCAN, LAK, HSE06 and semicore r²SCAN, and η in r²SCAN", "rows": ["40 (4 O) 1.82 1.88 13.3 13.4 14.0 14.5 0.73", "41 (4 O) 1.80 1.92 -19.1 -19.1 -20.1 -20.3 0.32", "42 (4 O) 1.77 1.95 22.3 22.5 23.2 24.0 0.82", "43 (4 O) 1.81 1.85 -12.9 -12.9 -13.6 -13.9 0.26", "44 (4 O) 1.80 1.90 18.4 18.5 -19.1 19.8 0.99", "45 (4 O) 1.83 1.87 17.0 16.9 17.7 18.7 0.20", "46 (4 O) 1.84 1.85 17.6 17.6 18.1 19.4 0.56", "47 (4 O) 1.82 1.88 -13.2 -13.3 -14.0 -14.9 0.45"], "mean_size_of_C_Q_MHz": {"all": {"r²SCAN": 16.7, "LAK": 16.8, "HSE06": 17.5, "semicore r²SCAN": 18.2}}}, "⁶⁷Zn": {"columns": "the atom (and its neighbours), its shortest and longest bonds in Å, C_Q in MHz in r²SCAN, LAK, HSE06 and semicore r²SCAN, and η in r²SCAN", "rows": ["48 (5 O) 1.93 2.35 -27.4 -27.9 -28.2 -28.2 0.60", "49 (4 O) 1.95 2.05 17.3 17.6 17.6 17.9 0.43", "50 (3 O) 1.84 1.95 54.2 55.1 54.6 56.2 0.35", "51 (4 O) 1.92 1.99 -18.7 -18.8 -19.8 -19.0 0.57", "52 (6 O) 1.98 2.43 -6.9 -7.1 -7.1 -8.3 0.86", "53 (4 O) 1.90 1.99 -15.5 -15.7 -16.1 -15.9 0.77", "54 (5 O) 1.98 2.30 17.9 18.5 18.4 18.3 0.66", "55 (4 O) 1.96 2.13 15.6 16.0 15.9 16.2 0.91", "56 (5 O) 1.98 2.35 18.1 18.5 18.3 18.8 0.95", "57 (5 O) 1.99 2.28 17.6 18.1 18.0 18.1 0.26", "58 (4 O) 1.91 2.02 23.7 24.1 24.1 24.6 0.83", "59 (4 O) 1.86 2.32 42.4 43.1 -43.8 44.5 0.98", "60 (4 O) 1.92 2.01 16.1 16.4 16.5 16.7 0.96", "61 (4 O) 1.90 2.09 -28.4 -28.8 -29.8 -29.4 0.56", "62 (5 O) 2.01 2.21 13.7 14.0 13.8 15.0 0.76", "63 (4 O) 1.91 2.20 32.7 33.3 33.4 33.1 0.68", "64 (4 O) 1.91 2.21 -26.8 -27.3 -27.9 -27.5 0.78", "65 (4 O) 1.95 2.00 16.4 16.7 16.7 16.8 0.38", "66 (4 O) 1.93 2.00 -16.4 -16.7 -17.2 -16.3 0.63", "67 (4 O) 1.89 2.00 21.2 21.6 21.6 21.4 0.63", "68 (4 O) 1.91 2.07 -23.0 -23.3 -24.2 -23.4 0.47", "69 (4 O) 1.91 1.99 -14.2 -14.5 -14.9 -14.4 0.55", "70 (4 O) 1.91 2.08 11.3 11.6 11.6 11.5 0.85", "71 (4 O) 1.95 2.03 14.1 14.4 -14.3 15.0 0.95"], "mean_size_of_C_Q_MHz": {"all": {"r²SCAN": 21.2, "LAK": 21.6, "HSE06": 21.8, "semicore r²SCAN": 21.9}, "the 17 with 4 O": {"r²SCAN": 20.8, "LAK": 21.2, "HSE06": 21.5, "semicore r²SCAN": 21.4}, "the 5 with 5 O": {"r²SCAN": 18.9, "LAK": 19.4, "HSE06": 19.3, "semicore r²SCAN": 19.7}}}, "¹⁷O": {"columns": "the atom (and its neighbours), its shortest and longest bonds in Å, C_Q in MHz in r²SCAN, LAK, HSE06 and semicore r²SCAN, and η in r²SCAN", "rows": ["72 (In2GaZn) 1.84 2.21 -2.44 -2.34 -2.53 -2.44 0.53", "73 (In2Ga) 1.87 2.23 3.67 3.48 3.83 3.66 0.69", "74 (In2Zn2) 1.98 2.20 2.43 2.28 2.54 2.42 0.64", "75 (InZn3) 1.90 2.21 -2.51 -2.40 -2.58 -2.52 0.88", "76 (In3Ga) 1.85 2.34 2.51 2.39 2.59 2.51 0.44", "77 (In3Zn) 2.01 2.25 1.84 1.82 1.83 1.83 0.90", "78 (In3Zn) 1.92 2.27 1.46 -1.33 1.57 1.47 0.91", "79 (In4) 2.15 2.30 2.64 2.49 2.78 2.62 0.32", "80 (In2GaZn) 1.83 2.40 1.77 1.55 1.83 1.77 0.86", "81 (In3Zn) 1.93 2.28 1.29 1.20 1.33 1.28 0.27", "82 (In3Zn) 2.11 2.35 3.83 3.59 4.04 3.82 0.04", "83 (In2GaZn) 1.84 2.28 1.86 1.71 2.01 1.88 0.74", "84 (In3Zn) 1.99 2.27 -2.34 -2.23 -2.49 -2.33 0.70", "85 (In3) 2.06 2.17 3.44 3.13 3.68 3.44 0.93", "86 (In3Zn) 1.95 2.29 -2.19 -2.06 -2.24 -2.18 0.78", "87 (In4) 2.11 2.24 -1.74 1.65 -1.87 -1.73 0.99", "88 (In3Zn) 1.96 2.28 -2.10 -2.01 -2.12 -2.10 0.81", "89 (In3Zn) 2.08 2.23 -3.69 -3.48 -3.83 -3.67 0.37", "90 (InGaZn) 1.80 2.19 5.07 4.83 5.21 5.08 0.31", "91 (In4) 2.09 2.26 -2.17 -2.06 -2.29 -2.16 0.51", "92 (In4) 2.18 2.47 2.69 2.52 2.83 2.69 0.85", "93 (In2Zn2) 1.90 2.19 1.39 1.32 1.48 1.38 0.81", "94 (In4) 2.15 2.22 -2.40 -2.25 -2.54 -2.40 0.05", "95 (In2Zn) 1.98 2.11 5.44 5.10 5.69 5.44 0.28", "96 (In3Ga) 1.85 2.40 2.57 2.44 2.68 2.56 0.24", "97 (InGaZn) 1.77 2.18 4.22 3.93 4.36 4.21 0.67", "98 (In4) 2.09 2.25 -1.89 -1.77 -1.98 -1.88 0.21", "99 (In3Zn) 2.00 2.16 -1.33 -1.20 -1.47 -1.33 0.16", "100 (In2Zn2) 2.05 2.19 2.45 2.30 2.60 2.44 0.93", "101 (GaZn2) 1.82 1.95 4.48 4.20 4.64 4.48 0.67", "102 (InGa2Zn) 1.83 2.32 2.99 2.78 3.15 2.99 0.87", "103 (InGaZn2) 1.86 2.43 -2.82 -2.69 -2.97 -2.83 0.33", "104 (InZn3) 1.84 2.21 -2.42 -2.23 -2.47 -2.43 0.75", "105 (In4) 2.15 2.35 2.39 2.10 2.65 2.39 0.61", "106 (In2Zn2) 1.99 2.18 -1.85 -1.80 -1.95 -1.84 0.63", "107 (In2Zn2) 2.03 2.37 -2.82 -2.69 2.95 -2.81 0.99", "108 (In2GaZn) 1.92 2.28 -1.82 -1.72 -1.91 -1.82 0.45", "109 (In2Zn2) 1.89 2.30 -2.31 -2.18 -2.46 -2.30 0.87", "110 (In4) 2.10 2.23 2.48 2.38 2.56 2.46 0.78", "111 (In2Zn2) 1.98 2.17 -2.63 -2.53 -2.76 -2.63 0.67", "112 (In2Zn) 2.05 2.16 3.96 3.74 4.19 3.95 0.91", "113 (In2Zn2) 1.92 2.34 -3.30 -3.02 -3.47 -3.28 0.58", "114 (In3Zn) 1.94 2.31 2.87 2.60 3.07 2.88 0.36", "115 (InGaZn2) 1.86 2.35 -1.39 -1.35 -1.43 -1.41 0.32", "116 (In2Zn2) 2.00 2.18 1.05 0.95 1.03 1.02 0.21", "117 (InGaZn) 1.85 2.13 4.41 4.13 4.60 4.41 0.42", "118 (In3Zn) 1.86 2.23 -1.71 -1.63 -1.73 -1.72 0.59", "119 (In3Zn) 2.00 2.19 -0.90 -0.79 -0.99 -0.90 0.29", "120 (In3Zn) 1.97 2.20 1.26 1.27 1.23 1.23 0.76", "121 (In2GaZn) 1.85 2.37 -1.11 -1.05 -1.16 -1.11 0.90", "122 (In2GaZn) 1.85 2.34 -2.70 -2.55 -2.86 -2.69 0.78", "123 (In2Ga) 1.84 2.29 -3.11 -2.96 -3.24 -3.11 0.72", "124 (In3Zn) 1.93 2.28 1.99 1.86 2.09 1.98 0.88", "125 (In3Zn) 1.95 2.33 -2.67 -2.48 -2.78 -2.65 0.47", "126 (InGaZn2) 1.90 2.35 -1.98 -1.89 -2.03 -1.98 0.68", "127 (In2Ga) 1.80 2.19 4.04 3.86 4.18 4.04 0.46", "128 (In4) 2.15 2.22 2.63 2.56 2.69 2.62 0.70", "129 (InGaZn2) 1.86 2.35 1.93 1.83 2.05 1.93 0.85", "130 (In3Zn) 1.93 2.21 2.97 2.82 3.07 2.97 0.77", "131 (In3Ga) 1.88 2.41 3.51 3.32 3.64 3.51 0.66", "132 (In3Zn) 1.95 2.21 1.82 1.76 -1.89 1.82 0.99", "133 (In2Zn2) 1.97 2.22 -2.34 -2.26 -2.37 -2.32 0.74", "134 (In3) 2.11 2.21 -3.51 -3.31 -3.71 -3.51 0.83", "135 (In3Zn) 2.17 2.38 -2.51 -2.34 -2.71 -2.52 0.85", "136 (In2Zn2) 1.99 2.17 -4.07 -3.85 -4.30 -4.07 0.75", "137 (In2Zn2) 1.86 2.28 3.41 3.09 3.64 3.42 0.45", "138 (InZn3) 1.98 2.16 1.79 -1.67 1.85 1.78 0.97", "139 (In3) 2.12 2.18 4.23 3.88 4.55 4.25 0.53", "140 (GaZn2) 1.85 1.95 4.14 3.78 4.32 4.14 0.43", "141 (In2Zn2) 1.96 2.18 -2.40 -2.33 -2.44 -2.40 0.82", "142 (In2Zn2) 1.91 2.35 3.55 3.25 3.75 3.55 0.46", "143 (In2Zn2) 1.98 2.17 2.10 2.00 2.22 2.09 0.39", "144 (In2Zn2) 1.92 2.21 1.15 0.99 1.30 1.16 0.76", "145 (In3Zn) 1.96 2.20 1.28 1.18 1.34 1.28 0.60", "146 (In2GaZn) 1.86 2.26 2.77 2.58 2.93 2.75 0.28", "147 (In3Zn) 2.12 2.20 2.90 2.75 3.03 2.88 0.66", "148 (In4) 2.15 2.22 -2.09 -2.04 -2.11 -2.07 0.58", "149 (In3Zn) 1.97 2.52 3.97 3.76 4.14 3.96 0.65", "150 (InGaZn) 1.81 2.17 4.11 3.77 4.34 4.12 0.25", "151 (In3Zn) 1.91 2.17 -2.40 -2.31 -2.44 -2.38 0.59", "152 (In2Zn2) 1.98 2.38 5.40 5.08 5.63 5.40 0.10", "153 (In2GaZn) 1.85 2.23 2.97 2.77 3.09 2.97 0.66", "154 (InGa2) 1.84 2.16 5.37 5.00 5.59 5.38 0.55", "155 (InGaZn2) 1.88 2.24 -3.13 -2.98 -3.25 -3.12 0.32", "156 (In3Zn) 2.02 2.40 3.24 3.09 3.41 3.24 0.31", "157 (In2GaZn) 1.95 2.32 1.35 1.28 1.36 1.34 0.61", "158 (In4) 2.16 2.35 -2.34 -2.21 -2.49 -2.31 0.29", "159 (InZn3) 1.91 2.12 2.13 2.00 2.19 2.12 0.83", "160 (InGaZn) 1.82 2.16 5.48 5.09 5.71 5.48 0.82", "161 (In3) 2.02 2.08 4.93 4.54 5.21 4.93 0.26", "162 (In2Ga) 1.83 2.20 4.49 4.13 4.73 4.49 0.57", "163 (In2Zn) 1.99 2.09 4.25 3.92 4.47 4.25 0.68", "164 (In2Zn) 1.90 2.11 3.99 3.68 4.20 3.99 0.48", "165 (In3) 2.10 2.15 3.69 3.41 3.93 3.69 0.27", "166 (In3) 2.11 2.16 2.27 2.03 2.45 2.27 0.05", "167 (In3) 2.11 2.31 -3.04 -2.72 -3.31 -3.03 0.59"], "mean_size_of_C_Q_MHz": {"all": {"r²SCAN": 2.8, "LAK": 2.62, "HSE06": 2.93, "semicore r²SCAN": 2.79}, "the 23 with 3 metals": {"r²SCAN": 4.15, "LAK": 3.85, "HSE06": 4.35, "semicore r²SCAN": 4.15}, "the 73 with 4 metals": {"r²SCAN": 2.37, "LAK": 2.23, "HSE06": 2.48, "semicore r²SCAN": 2.37}}}, "run_times": ["r²SCAN ground state, with core levels and field gradients, in VASP (168 atoms): 720 s on 16 vCPUs (Intel Xeon).", "LAK ground state, with core levels and field gradients, in VASP (168 atoms): 557 s on 16 vCPUs (Intel Xeon).", "HSE06 ground state, with core levels and field gradients, in VASP (168 atoms): 2,646 s on 16 vCPUs (AMD EPYC).", "semicore r²SCAN ground state, with core levels and field gradients, in VASP (168 atoms): 2,378 s on 16 vCPUs (AMD EPYC)."]}